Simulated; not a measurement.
{"formula": "C13H16O2", "space_group": "P2_1", "property": "electric field gradients and quadrupole couplings", "method": {"name": "r²SCAN+rVV10", "program": "dft", "known_error": "In our tests on 74 crystals, 83 quadrupole couplings of various elements lay typically 10% from the measured ones, and within 25% four times in five, though small ones can be far off."}, "notes": ["The gradients are for atoms at rest. Vzz is the tensor's principal value of largest size. A coupling is the size of eQVzz/h, for the isotope's tabulated quadrupole moment Q (Stone, IAEA, INDC(NDS)-0833, 2021). A site's number counts its element's sites in the structure's order.", "Our tests had no ²H. Where water or a CH₃, NH₃ or NH₄ group turns, a measured coupling is an average, and can be far smaller.", "The remaining notes are on the crystal's structure and ground state.", "In a crystal of molecules, the gap in r²SCAN+rVV10 was typically 35 to 45% narrower than by G₀W₀ in our tests."], "caution": "Some of these results are doubtful; see the notes after them.", "values": {"sites": {"C1": {"Vzz_1e21_V_per_m2": 5.0, "asymmetry": 0.18}, "C2": {"Vzz_1e21_V_per_m2": 2.56, "asymmetry": 0.5}, "C3": {"Vzz_1e21_V_per_m2": 4.39, "asymmetry": 0.29}, "C4": {"Vzz_1e21_V_per_m2": -0.38, "asymmetry": 0.49}, "C5": {"Vzz_1e21_V_per_m2": 0.38, "asymmetry": 0.71}, "C6": {"Vzz_1e21_V_per_m2": -0.21, "asymmetry": 0.71}, "C7": {"Vzz_1e21_V_per_m2": 0.44, "asymmetry": 0.64}, "C8": {"Vzz_1e21_V_per_m2": -0.52, "asymmetry": 0.92}, "C9": {"Vzz_1e21_V_per_m2": -0.58, "asymmetry": 0.91}, "C10": {"Vzz_1e21_V_per_m2": -0.51, "asymmetry": 0.71}, "C11": {"Vzz_1e21_V_per_m2": 3.54, "asymmetry": 0.21}, "C12": {"Vzz_1e21_V_per_m2": 3.55, "asymmetry": 0.16}, "C13": {"Vzz_1e21_V_per_m2": 1.15, "asymmetry": 0.84}, "H1": {"Vzz_1e21_V_per_m2": 2.64, "asymmetry": 0.01, "isotope": "2H", "quadrupole_coupling_size_MHz": 0.183, "highest_NQR_line_MHz": 0.137}, "H2": {"Vzz_1e21_V_per_m2": 2.72, "asymmetry": 0.06, "isotope": "2H", "quadrupole_coupling_size_MHz": 0.188, "highest_NQR_line_MHz": 0.144}, "H3": {"Vzz_1e21_V_per_m2": 2.76, "asymmetry": 0.02, "isotope": "2H", "quadrupole_coupling_size_MHz": 0.191, "highest_NQR_line_MHz": 0.144}, "H4": {"Vzz_1e21_V_per_m2": 2.75, "asymmetry": 0.03, "isotope": "2H", "quadrupole_coupling_size_MHz": 0.19, "highest_NQR_line_MHz": 0.144}, "H5": {"Vzz_1e21_V_per_m2": 2.83, "asymmetry": 0.01, "isotope": "2H", "quadrupole_coupling_size_MHz": 0.195, "highest_NQR_line_MHz": 0.147}, "H6": {"Vzz_1e21_V_per_m2": 2.75, "asymmetry": 0.02, "isotope": "2H", "quadrupole_coupling_size_MHz": 0.19, "highest_NQR_line_MHz": 0.143}, "H7": {"Vzz_1e21_V_per_m2": 2.72, "asymmetry": 0.01, "isotope": "2H", "quadrupole_coupling_size_MHz": 0.188, "highest_NQR_line_MHz": 0.141}, "H8": {"Vzz_1e21_V_per_m2": 2.75, "asymmetry": 0.0, "isotope": "2H", "quadrupole_coupling_size_MHz": 0.19, "highest_NQR_line_MHz": 0.143}, "H9": {"Vzz_1e21_V_per_m2": 2.67, "asymmetry": 0.02, "isotope": "2H", "quadrupole_coupling_size_MHz": 0.184, "highest_NQR_line_MHz": 0.139}, "H10": {"Vzz_1e21_V_per_m2": 2.82, "asymmetry": 0.03, "isotope": "2H", "quadrupole_coupling_size_MHz": 0.195, "highest_NQR_line_MHz": 0.147}, "H11": {"Vzz_1e21_V_per_m2": 2.66, "asymmetry": 0.05, "isotope": "2H", "quadrupole_coupling_size_MHz": 0.184, "highest_NQR_line_MHz": 0.14}, "H12": {"Vzz_1e21_V_per_m2": 2.74, "asymmetry": 0.01, "isotope": "2H", "quadrupole_coupling_size_MHz": 0.189, "highest_NQR_line_MHz": 0.143}, "H13": {"Vzz_1e21_V_per_m2": 2.79, "asymmetry": 0.02, "isotope": "2H", "quadrupole_coupling_size_MHz": 0.193, "highest_NQR_line_MHz": 0.145}, "H14": {"Vzz_1e21_V_per_m2": 2.78, "asymmetry": 0.02, "isotope": "2H", "quadrupole_coupling_size_MHz": 0.192, "highest_NQR_line_MHz": 0.145}, "H15": {"Vzz_1e21_V_per_m2": 2.73, "asymmetry": 0.01, "isotope": "2H", "quadrupole_coupling_size_MHz": 0.189, "highest_NQR_line_MHz": 0.142}, "H16": {"Vzz_1e21_V_per_m2": 2.68, "asymmetry": 0.0, "isotope": "2H", "quadrupole_coupling_size_MHz": 0.185, "highest_NQR_line_MHz": 0.139}, "O1": {"Vzz_1e21_V_per_m2": -18.1, "asymmetry": 0.25, "Vzz_axis": "at 90° to its shortest bond (to C)", "isotope": "17O", "quadrupole_coupling_size_MHz": 11.2, "highest_NQR_line_MHz": 3.32}, "O2": {"Vzz_1e21_V_per_m2": -18.9, "asymmetry": 0.78, "Vzz_axis": "at 88° to its shortest bond (to C)", "isotope": "17O", "quadrupole_coupling_size_MHz": 11.7, "highest_NQR_line_MHz": 3.22}}}, "structure": {"cell": {"a": 6.62, "b": 11.864, "c": 6.825, "beta": 109.35}, "sites": [["C", "2a", 0.0098, 0, 0.2537], ["C", "2a", 0.0217, 0.9708, 0.0499], ["C", "2a", 0.1171, 0.5132, 0.126], ["C", "2a", 0.1594, 0.584, 0.7385], ["C", "2a", 0.2261, 0.6632, 0.9244], ["C", "2a", 0.2869, 0.5957, 0.13], ["C", "2a", 0.3199, 0.3028, 0.5355], ["C", "2a", 0.3473, 0.6793, 0.3117], ["C", "2a", 0.3479, 0.1428, 0.8093], ["C", "2a", 0.3779, 0.1852, 0.0293], ["C", "2a", 0.4079, 0.7448, 0.9269], ["C", "2a", 0.4593, 0.2377, 0.7199], ["C", "2a", 0.4914, 0.0392, 0.8279], ["H", "2a", 0.0871, 0.7155, 0.9181], ["H", "2a", 0.1461, 0.9113, 0.0494], ["H", "2a", 0.0998, 0.63, 0.5918], ["H", "2a", 0.1088, 0.4852, 0.2751], ["H", "2a", 0.1819, 0.1279, 0.7145], ["H", "2a", 0.1819, 0.3394, 0.5659], ["H", "2a", 0.2235, 0.7407, 0.3101], ["H", "2a", 0.2574, 0.2476, 0.0322], ["H", "2a", 0.296, 0.5334, 0.7319], ["H", "2a", 0.2616, 0.2473, 0.4007], ["H", "2a", 0.3609, 0.7995, 0.7902], ["H", "2a", 0.3946, 0.633, 0.4587], ["H", "2a", 0.3762, 0.1167, 0.1356], ["H", "2a", 0.4133, 0.3702, 0.4974], ["H", "2a", 0.4479, 0.9924, 0.6822], ["H", "2a", 0.4866, 0.9814, 0.9504], ["O", "2a", 0.1261, 0.9547, 0.413], ["O", "2a", 0.4538, 0.8151, 0.1078]], "relaxed_in": "r²SCAN+rVV10", "starting_structure": "a measured one from the Crystallography Open Database"}, "ground_state": {"method": "r²SCAN+rVV10", "program": "dft", "energy_above_hull_meV_per_atom": 154, "magnetic_order": "none"}, "notes_on_the_results": {"notes": ["By Löwdin's projections, O1's p orbital along the axis of Vzz holds 1.86 electrons, and the two across it 1.44 each on average; O2's p orbital along the axis of Vzz holds 1.89 electrons, and the two across it 1.42 each on average. These counts move charge from anions to cations, so they compare only between sites with like neighbours, and to about 0.03 electron. In our tests such counts followed large changes of a gradient, but not always those of about 10%.", "Where the asymmetry is near 1, Vzz's sign and axis say little.", "The remaining notes are on the crystal's structure and ground state.", "Its volume ends 8% smaller than in the measured structure from which it began. The calculation leaves out thermal and zero-point expansion."]}, "run_times": {"this_property": ["r²SCAN+rVV10 single point with electric field gradients (62 atoms, 90 k-points): 24 s on 16 vCPUs (Intel Xeon).", "r²SCAN+rVV10 single point (62 atoms, 90 k-points): 61 s on 16 vCPUs (Intel Xeon).", "Together these used 23 vCPU-minutes."]}}